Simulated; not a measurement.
{"material": "ScNi on N-terminated diamond(110)", "family": "contacts to diamond", "design": {"semiconductor": "diamond", "face": "(110)", "contact": "ScNi", "termination": "N"}, "name": "ScNi on N-terminated diamond(110)", "semiconductor": "diamond", "semiconductor_face": "(110)", "contact": "ScNi", "contact_structure": "relaxed from COD 1523178", "contact_space_group": "Pm-3m", "spin": "none, so any magnetic order is left out", "terminating_element": "N", "segregated_element": null, "method": "Periodic cells of alternating semiconductor and contact, each with two interfaces and its own orientation of the contact, which takes the strain. The learned potential PET-MAD chose each cell's endings and arrangement. Our DFT code then relaxed all but the semiconductor's middle in r²SCAN (PAW, 480 eV). A barrier joins r²SCAN's Fermi level to the bulk's HSE06 band edges through the electrostatic potential in that middle, with spin–orbit coupling in the valence edge. It and the interface energy are means of the cell's two interfaces. The interface energy is against the bulk semiconductor and the strained contact, whose strain energy is the learned potential's, at the chemical potentials given, which are in the middle of any range that is left free, and against the pure element for any added atoms. That with no reservoir has each cell at the potentials that favour it least, of those that the two crystals allow. A relaxation has settled once its forces are under 0.12 eV/Å and the next step promises under 0.03 eV, or once they are under 0.35 eV/Å and two steps have gained under 0.03 eV.", "check_against_measurements": {"summary": "This method failed its comparison with measurements on such contacts. Against published hole barriers of 38 contacts on bare or terminated diamond, it was 0.62 eV off (root mean square), and 0.31 eV too high on average. The difference between two contacts or terminations was 0.66 eV off, which ties with the 0.67 eV of predicting none. Compounds and interface energies are unchecked. That comparison came before terminated faces were made to keep their order, and a rerun of most of those cases was no better. The calculated gap is 5.30 eV, against a measured 5.47 (as quoted by Baumann and Nemanich, Journal of Applied Physics 83, 2072, 1998). So these values are this method's, and aren't known to be a real contact's.", "properties": {}}, "notes": ["with one cell, the barrier is that of the arrangement found, and another search could give a different one", "every interface is clean and at 0 K; the search lets the outer 3 to 4 Å of each crystal mix, which for a reactive metal can take up most or all of the contact, as that may be only 11 Å thick", "the search is short and can miss the lowest arrangement, and the barriers have no image lowering or band bending", "the k-mesh is shifted to leave out the zone's centre, so states at a band's very edge aren't sampled; a negative barrier means that the Fermi level lies in the band, and its size is rough", "VASP supplied the band edges' small steps from the k-mesh to the true extrema, and the spin–orbit shift", "each face has one terminating atom for each of its outer atoms, and the search favoured arrangements that keep that layer on it under the contact"], "electron_barrier_eV": 1.19, "hole_barrier_eV": 4.1, "hse06_band_gap_eV": 5.3, "interface_energy_J_per_m2": 4.4, "interface_energy_with_no_reservoir_J_per_m2": 4.98, "values_are": "means over the cells", "cells_without_a_result": 0, "barrier_standard_error_eV": 0.17, "barrier_standard_error_is": "from the 0.17 eV by which such a contact's cells usually scatter", "chemical_potentials_against_the_elements_eV": {"C": 0.0, "Sc": -0.49, "Ni": -0.49}, "cells": [{"contact_face": "(110)", "contact_strains_percent": [-2.0, -2.0], "area_angstrom2": 26.9, "formula": "C78N12Ni8Sc12", "electron_barrier_eV": 1.19, "hole_barrier_eV": 4.1, "interface_energy_J_per_m2": 4.4, "k_mesh": [6, 4, 1], "largest_force_eV_per_angstrom": 0.339, "relaxation_settled": true, "thickest_mixed_layer_angstrom": 0.0, "contact_atoms": 20, "contact_atoms_over_3.6_angstrom_from_the_semiconductors": 16, "structure_from_the_learned_potential": {"lattice_angstrom": [[2.518, 3.561, 0.0], [-5.035, 3.561, 0.0], [-3.801, 0.02, 32.275]], "species": ["Sc", "Sc", "Ni", "Ni", "Sc", "Sc", "N", "N", "N", "N", "N", "N", "C", "C", "C", "C", "C", "C", "C", "C", "C", "C", "C", "C", "C", "C", "C", "C", "C", "C", "C", "C", "C", "C", "C", "C", "C", "C", "C", "C", "C", "C", "C", "C", "C", "C", "C", "C", "C", "C", "C", "C", "C", "C", "C", "C", "C", "C", "C", "C", "C", "C", "C", "C", "C", "C", "C", "C", "C", "C", "C", "C", "C", "C", "C", "C", "C", "C", "C", "C", "C", "C", "C", "C", "C", "C", "C", "C", "C", "C", "N", "N", "N", "N", "N", "N", "Sc", "Sc", "Ni", "Ni", "Sc", "Sc", "Ni", "Ni", "Sc", "Sc", "Ni", "Ni", "Sc", "Sc"], "cartesian_positions_angstrom": [[-0.37, 4.33, -13.428], [-2.996, 5.962, -13.354], [-0.415, 1.564, -13.358], [-2.966, 3.36, -13.345], [-1.546, 2.632, -11.177], [-4.367, 4.006, -11.015], [-2.916, 2.896, -9.528], [-0.874, 1.559, -9.504], [-1.349, 5.406, -9.406], [0.085, 2.599, -9.381], [-3.733, 5.37, -9.298], [-2.56, 6.206, -9.29], [-1.275, 4.445, -8.231], [-2.589, 3.58, -8.228], [0.009, 3.569, -8.226], [-1.196, 0.871, -8.223], [-2.512, 7.094, -8.092], [-3.783, 4.481, -8.093], [-2.523, 2.659, -6.966], [-1.254, 1.794, -6.961], [-1.254, 5.316, -6.929], [-0.004, 2.697, -6.92], [1.248, 1.795, -6.87], [-2.505, 6.215, -6.875], [-1.255, 0.895, -5.673], [-2.522, 3.554, -5.675], [-1.261, 4.439, -5.667], [0.001, 3.571, -5.658], [-3.781, 4.447, -5.636], [-5.034, 3.559, -5.64], [-1.265, 1.783, -4.41], [-2.523, 2.668, -4.411], [-1.264, 5.338, -4.407], [-0.004, 2.67, -4.402], [-3.78, 5.34, -4.391], [-2.523, 6.231, -4.392], [-2.518, 3.561, -3.147], [-1.259, 4.451, -3.147], [-2.518, 7.121, -3.147], [-3.777, 4.451, -3.147], [0.0, 3.561, -3.147], [-1.259, 0.89, -3.147], [-1.259, 5.341, -1.888], [-2.518, 2.67, -1.888], [-3.777, 5.341, -1.888], [-2.518, 6.231, -1.888], [-1.259, 1.78, -1.888], [0.0, 2.67, -1.888], [-2.518, 3.561, -0.629], [-1.259, 4.451, -0.629], [-2.518, 7.121, -0.629], [-3.777, 4.451, -0.629], [0.0, 3.561, -0.629], [1.259, 4.451, -0.629], [-1.259, 5.341, 0.629], [-2.518, 2.67, 0.629], [-3.777, 5.341, 0.629], [-2.518, 6.231, 0.629], [-1.259, 1.78, 0.629], [0.0, 2.67, 0.629], [-2.518, 3.561, 1.888], [-1.259, 4.451, 1.888], [-2.518, 7.121, 1.888], [-3.777, 4.451, 1.888], [0.0, 3.561, 1.888], [1.259, 4.451, 1.888], [-1.259, 5.341, 3.147], [-2.518, 2.67, 3.147], [-3.777, 5.341, 3.147], [-2.518, 6.231, 3.147], [-1.259, 1.78, 3.147], [0.0, 2.67, 3.147], [-5.039, 3.564, 4.386], [-3.784, 4.452, 4.389], [-1.261, 4.449, 4.407], [-0.008, 3.57, 4.403], [-1.264, 0.897, 4.412], [-2.521, 3.557, 4.42], [-2.519, 6.217, 5.619], [1.238, 1.797, 5.622], [-0.014, 2.694, 5.662], [-1.27, 5.322, 5.67], [-1.261, 1.787, 5.703], [-2.531, 2.652, 5.707], [-3.789, 4.475, 6.833], [-2.524, 7.098, 6.834], [-1.209, 0.871, 6.97], [-1.282, 4.452, 6.969], [-0.003, 3.567, 6.968], [-2.592, 3.58, 6.969], [-3.744, 5.368, 8.039], [-2.572, 6.205, 8.032], [0.075, 2.598, 8.122], [-1.359, 5.406, 8.148], [-0.877, 1.56, 8.249], [-2.923, 2.889, 8.266], [-4.378, 4.004, 9.756], [-1.546, 2.648, 9.918], [-2.98, 3.382, 12.113], [-0.436, 1.582, 12.117], [-3.02, 5.978, 12.096], [-0.389, 4.353, 12.174], [-1.719, 5.17, 14.322], [0.821, 3.374, 14.32], [-4.236, 4.257, 14.381], [-1.694, 2.51, 14.423], [-2.959, 3.374, 16.702], [-0.461, 1.61, 16.698], [-2.956, 6.07, 16.605], [-0.461, 4.258, 16.647]]}, "structure_relaxed_in_r2scan": {"lattice_angstrom": [[2.518, 3.561, 0.0], [-5.035, 3.561, 0.0], [-3.779, 0.019, 32.535]], "species": ["Sc", "Sc", "Ni", "Ni", "Sc", "Sc", "N", "N", "N", "N", "N", "N", "C", "C", "C", "C", "C", "C", "C", "C", "C", "C", "C", "C", "C", "C", "C", "C", "C", "C", "C", "C", "C", "C", "C", "C", "C", "C", "C", "C", "C", "C", "C", "C", "C", "C", "C", "C", "C", "C", "C", "C", "C", "C", "C", "C", "C", "C", "C", "C", "C", "C", "C", "C", "C", "C", "C", "C", "C", "C", "C", "C", "C", "C", "C", "C", "C", "C", "C", "C", "C", "C", "C", "C", "C", "C", "C", "C", "C", "C", "N", "N", "N", "N", "N", "N", "Sc", "Sc", "Ni", "Ni", "Sc", "Sc", "Ni", "Ni", "Sc", "Sc", "Ni", "Ni", "Sc", "Sc"], "cartesian_positions_angstrom": [[-0.43, 4.307, -13.505], [-3.056, 5.936, -13.449], [-0.454, 1.519, -13.393], [-3.012, 3.342, -13.374], [-1.53, 2.609, -11.231], [-4.368, 3.979, -11.13], [-2.9, 2.894, -9.524], [-0.877, 1.534, -9.504], [-1.326, 5.395, -9.397], [0.069, 2.584, -9.38], [-3.725, 5.363, -9.324], [-2.553, 6.196, -9.318], [-1.268, 4.448, -8.234], [-2.587, 3.578, -8.248], [0.012, 3.556, -8.236], [-1.196, 0.867, -8.235], [-2.508, 7.083, -8.116], [-3.787, 4.48, -8.115], [-2.527, 2.666, -6.973], [-1.258, 1.789, -6.964], [-1.256, 5.313, -6.929], [-0.002, 2.694, -6.929], [1.25, 1.796, -6.889], [-2.504, 6.214, -6.886], [-1.257, 0.886, -5.683], [-2.52, 3.558, -5.684], [-1.262, 4.451, -5.663], [-0.01, 3.567, -5.668], [-3.78, 4.456, -5.653], [-5.028, 3.555, -5.652], [-1.258, 1.777, -4.419], [-2.512, 2.671, -4.416], [-1.256, 5.344, -4.403], [0.002, 2.67, -4.408], [-3.774, 5.337, -4.398], [-2.518, 6.232, -4.398], [-2.518, 3.561, -3.147], [-1.259, 4.451, -3.147], [-2.518, 7.121, -3.147], [-3.777, 4.451, -3.147], [0.0, 3.561, -3.147], [-1.259, 0.89, -3.147], [-1.259, 5.341, -1.888], [-2.518, 2.67, -1.888], [-3.777, 5.341, -1.888], [-2.518, 6.231, -1.888], [-1.259, 1.78, -1.888], [0.0, 2.67, -1.888], [-2.518, 3.561, -0.629], [-1.259, 4.451, -0.629], [-2.518, 7.121, -0.629], [-3.777, 4.451, -0.629], [0.0, 3.561, -0.629], [1.259, 4.451, -0.629], [-1.259, 5.341, 0.629], [-2.518, 2.67, 0.629], [-3.777, 5.341, 0.629], [-2.518, 6.231, 0.629], [-1.259, 1.78, 0.629], [0.0, 2.67, 0.629], [-2.518, 3.561, 1.888], [-1.259, 4.451, 1.888], [-2.518, 7.121, 1.888], [-3.777, 4.451, 1.888], [0.0, 3.561, 1.888], [1.259, 4.451, 1.888], [-1.259, 5.341, 3.147], [-2.518, 2.67, 3.147], [-3.777, 5.341, 3.147], [-2.518, 6.231, 3.147], [-1.259, 1.78, 3.147], [0.0, 2.67, 3.147], [-5.022, 3.553, 4.396], [-3.774, 4.454, 4.392], [-1.254, 4.446, 4.407], [-0.001, 3.564, 4.408], [-1.25, 0.886, 4.413], [-2.514, 3.554, 4.421], [-2.502, 6.208, 5.628], [1.248, 1.793, 5.63], [-0.003, 2.695, 5.671], [-1.247, 5.313, 5.67], [-1.252, 1.779, 5.701], [-2.514, 2.661, 5.708], [-3.775, 4.483, 6.861], [-2.5, 7.086, 6.852], [-1.187, 0.868, 6.98], [-1.259, 4.45, 6.979], [0.022, 3.559, 6.976], [-2.577, 3.574, 6.982], [-3.726, 5.374, 8.066], [-2.552, 6.205, 8.06], [0.071, 2.597, 8.129], [-1.324, 5.403, 8.137], [-0.875, 1.546, 8.246], [-2.896, 2.901, 8.263], [-4.367, 3.989, 9.871], [-1.525, 2.626, 9.972], [-3.012, 3.359, 12.117], [-0.457, 1.535, 12.137], [-3.061, 5.953, 12.188], [-0.432, 4.328, 12.242], [-1.746, 5.139, 14.423], [0.788, 3.355, 14.415], [-4.264, 4.23, 14.493], [-1.726, 2.48, 14.511], [-2.989, 3.355, 16.855], [-0.486, 1.58, 16.846], [-2.985, 6.041, 16.762], [-0.488, 4.231, 16.781]]}}], "notes_on_the_results": {"notes": ["the search could add or remove atoms at the chemical potentials given, as if from a reservoir, and the interface energy includes what that gained; had the two crystals been their only source, with pure elements left over, the same cells would give 4.98 J/m², or less if those elements reacted in turn"]}, "run_times": ["structure search with the learned potential PET-MAD (110 atoms): 564 s on 16 vCPUs (Intel Xeon).", "r²SCAN relaxation in our DFT code (110 atoms): 445 s on 16 vCPUs (Intel Xeon).", "r²SCAN single point in our DFT code (110 atoms): 244 s on 16 vCPUs (Intel Xeon)."]}